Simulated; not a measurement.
{"material": "amorphous Hf₅₈La₃₀Si₁₂ oxynitride with 42% N", "family": "amorphous high-κ oxides", "design": {"base": "Hf", "second": "La", "second_percent": 30, "third": "Si", "third_percent": 12, "fourth": null, "fourth_percent": 0, "nitrogen": 42}, "nominal_atomic_percent": {"Hf": 22.93, "La": 11.86, "N": 25.39, "O": 35.07, "Si": 4.75}, "method": "The learned potential PET-MAD-S 1.6 cooled 6 melts of about 100 atoms (starting temperature 4400 to 4500 K) at 96 to 99 K/ps, with its pressure corrected to DFT's, to 45% of their starting temperature, and then to 300 K in a few ps. r²SCAN+rVV10 then relaxed each glass's atoms and volume at 0 K. Springs kept the hot anions from pairing. So fast a quench leaves more disorder than a real glass has, and the composition may really crystallise or unmix. VASP then calculated the cells in r²SCAN+rVV10 at one k-point, without spin. A cell counts as relaxed if no force is over 0.15 eV/Å. A learned potential proposes how the ions follow a strain or a field, and directions in which it slides are pinned. That can leave one cell's modulus a fifth too high. The moduli are Voigt's averages, an upper bound. Neighbours are counted within 1.32 times the cation's usual distance to its three nearest anions, and their means are over the cations. The mean bond length averages each kind of bond's median. The formation energy is from the elements' crystals and molecules, whose runs had their own cutoff and k-meshes, with no correction. The electrons' responses are plain r²SCAN's. The spectrum is of independent electrons on a finer mesh, with the empty bands raised by HSE06's shift. Tauc's line is fitted where α is 30,000 to 200,000 per cm, and no gap is given where it ends well below the cells' lowest transitions. The index is at 633 nm, from ε∞ in a finite field, with that spectrum's dispersion.", "check_against_measurements": {"summary": "Against measurements on dense films and bulk glasses of oxides and oxynitrides, this method's mean error, and its root-mean-square error in a change, were: density 1% low and 5% (45 cases); Young's modulus 18% low and 21% (29 cases); index 1% high and 3% (34 cases); dielectric constant κ 3% low and 37% (76 cases); Tauc gap 13% low and 23% (31 cases, and 1 with no value). Over amorphous materials of all sorts, they were 1% high and 2% for 50 bond lengths, and 1% high and 13% for 53 coordination numbers. No formation energy or thermal conductivity was compared.", "properties": {"density": {"bar": "met", "least_change_taken_as_resolved": "12%"}, "Young's modulus": {"bar": "missed, with an error in a change of 21% (23% among films), against a bar of 11% and 64% for predicting no change", "least_change_taken_as_resolved": "26%"}, "refractive index": {"bar": "missed, with an error in a change of 4.1% among films, against a bar of 3.5% and 19% for predicting no change", "least_change_taken_as_resolved": "7%"}, "dielectric constant κ": {"bar": "missed, with an error in a change of 37% (45% among films), against a bar of 15% and 90% for predicting no change", "least_change_taken_as_resolved": "57%"}, "Tauc gap": {"bar": "missed, with an error in a change of 23%, against a bar of 9% and 39% for predicting no change", "least_change_taken_as_resolved": "26%"}, "mean bond length": {"bar": "missed, with an error in a change of 2.7% among films, against a bar of 2% and 22% for predicting no change", "least_change_taken_as_resolved": "4%"}, "mean coordination number": {"bar": "missed, with an error in a change of 13% (15% among films), against a bar of 10% and 69% for predicting no change", "least_change_taken_as_resolved": "17%"}}}, "known_limit": "In the comparison with measurements, five of nine films with much La or Zr had a calculated κ of 1.6 to 1.8 times the measured one, though two of LaLuO₃ had a third too little. So a rise in κ that comes from adding either may not be real.", "density_g_per_cm3": {"mean": 7.901, "standard_error": 0.066, "cells": 6}, "youngs_modulus_gpa": {"mean": 115.243, "standard_error": 5.04, "cells": 6}, "refractive_index": {"mean": 2.294, "standard_error": 0.013, "cells": 4}, "static_dielectric_constant": {"mean": 22.073, "standard_error": 0.986, "cells": 4}, "tauc_gap_ev": {"mean": 3.531, "standard_error": 0.031, "cells": 4}, "mean_coordination": {"mean": 5.79, "standard_error": 0.052, "cells": 6}, "mean_bond_length_angstrom": {"mean": 2.224, "standard_error": 0.004, "cells": 6}, "formation_energy_ev_per_atom": {"mean": -2.774, "standard_error": 0.008, "cells": 6}, "reuss_lower_bound_on_youngs_modulus_gpa": 101.315, "neighbours": {"Hf": {"N": {"number": 2.797, "median_distance_angstrom": 2.127}, "O": {"number": 2.877, "median_distance_angstrom": 2.114}}, "La": {"N": {"number": 2.254, "median_distance_angstrom": 2.591}, "O": {"number": 4.493, "median_distance_angstrom": 2.486}}, "N": {"Hf": {"number": 2.523, "median_distance_angstrom": 2.127}, "La": {"number": 1.046, "median_distance_angstrom": 2.591}, "Si": {"number": 0.464, "median_distance_angstrom": 1.715}}, "O": {"Hf": {"number": 1.882, "median_distance_angstrom": 2.114}, "La": {"number": 1.512, "median_distance_angstrom": 2.486}, "Si": {"number": 0.213, "median_distance_angstrom": 1.664}}, "Si": {"N": {"number": 2.448, "median_distance_angstrom": 1.715}, "O": {"number": 1.552, "median_distance_angstrom": 1.664}}}, "spectrum": {"note": "Near and below the gap it includes the defect states that so fast a quench leaves.", "photon_energy_ev": [2.5, 3.0, 3.5, 4.0, 4.5, 5.0, 5.5, 6.0, 6.5], "epsilon_2": [0.0, 0.0, 0.036, 0.443, 1.461, 2.734, 3.821, 4.506, 4.905]}, "notes_on_the_results": {"remarks": ["HSE06's highest filled and lowest empty levels at Γ, which may be a defect's, lie 3.36, 3.65, 3.77, 3.19 eV apart in the cells. It puts the six levels on each side of the gap 0.82 eV further apart, on average, than r²SCAN does.", "Tauc's line is fitted to the cells' mean r²SCAN spectrum of independent electrons, raised by that much, where α is 30,000 to 200,000 cm⁻¹. α first reaches 10,000 cm⁻¹ at 3.80 eV and 100,000 cm⁻¹ at 4.45 eV.", "The cells' own indices are 2.332, 2.291, 2.269, 2.284, and those cells' mean density is 7.906 g/cm³."]}, "run_times": ["melt and quench on the learned potential PET-MAD-S 1.6 (with VASP's single points, to correct its pressure), 6 runs (96 to 104 atoms): 5,795 to 8,417 s each on 4 vCPUs (AMD EPYC, Intel Xeon).", "r²SCAN+rVV10 relaxation in VASP, 6 runs (96 to 104 atoms): 819 to 3,067 s each on 16 vCPUs (AMD EPYC, Intel Xeon).", "r²SCAN response to a field in VASP, 4 runs (96 to 104 atoms): 1,480 to 3,577 s each on 16 vCPUs (AMD EPYC, Intel Xeon).", "r²SCAN+rVV10 force constants in VASP, 4 runs (96 to 104 atoms): 920 to 1,111 s each on 16 vCPUs (AMD EPYC).", "r²SCAN+rVV10 elastic constants in VASP, 6 runs (96 to 104 atoms): 1,255 to 3,254 s each on 16 vCPUs (AMD EPYC, Intel Xeon).", "HSE06 levels in VASP, 4 runs (96 to 104 atoms): 334 to 510 s each on 16 vCPUs (AMD EPYC, Intel Xeon).", "r²SCAN optical spectrum in VASP, 4 runs (96 to 104 atoms): 819 to 1,227 s each on 16 vCPUs (AMD EPYC, Intel Xeon)."]}